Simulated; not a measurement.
{"formula": "SrAg2GeS4", "space_group": "Pmn2_1", "property": "spin–orbit splittings at the band edges", "method": {"name": "r²SCAN with spin–orbit coupling", "program": "dft", "known_error": "In our tests on 11 semiconductors with no atom heavier than tellurium, r²SCAN's split-off energies were typically 5% under the measured ones (in Carrier and Wei, arXiv:cond-mat/0403409), while its gaps are usually too narrow, and its spin splittings have had only one test against measurement (Sakano et al., arXiv:1205.3005)."}, "notes": ["The bands, and so the gap, were made self-consistent with spin–orbit coupling, with no atom moved.", "Coordinates of k are in the reciprocal axes of the conventional cell.", "The remaining notes are on the crystal's structure and ground state.", "r²SCAN+rVV10 puts Cu's and Ag's filled d levels too high, so such a compound's gap is typically 0.6 to 1.1 eV too narrow, and can close."], "caution": "The crystal's structure or ground state is in some doubt; see the notes after the results.", "structure": {"cell": {"a": 9.38, "b": 6.317, "c": 6.338}, "sites": [["Ag", "4b", 0.251, 0.2232, 0], ["Sr", "2a", 0, 0.2456, 0.4689], ["Ge", "2a", 0, 0.6892, 0.0132], ["S", "2a", 0, 0.3467, 0.9382], ["S", "2a", 0, 0.7218, 0.3636], ["S", "4b", 0.1964, 0.8314, 0.8893]], "relaxed_in": "r²SCAN+rVV10", "starting_structure": "a calculated one from the Alexandria database"}, "values": {"r²SCAN_gap_without_the_coupling_eV": 1.7, "r²SCAN_gap_with_the_coupling_eV": 1.7, "valence_top_at": "zone-boundary point k = (0, 0.5, 0)", "conduction_bottom_at": "Γ", "valence_spin_splitting_meV": 0, "valence_spin_splitting_coefficient_α_eV_Å": "under 0.05", "conduction_spin_splitting_meV": 0, "conduction_spin_splitting_coefficient_α_eV_Å": "under 0.05"}, "measured": ["Measured on Ag2SrGeS4 (tetragonal): band gap 1.73 eV.", "Measured on Ag2SrGeS4 (tetragonal Ag2BaGeS4 type, I-42m): band gap 1.73 eV (powder, diffuse reflectance)."], "ground_state": {"method": "r²SCAN+rVV10", "program": "dft", "energy_above_hull_meV_per_atom": 52, "magnetic_order": "none"}, "notes_on_the_results": {"notes": ["Without the coupling, neither edge is a threefold level that lies clear of the other bands, so no split-off energy is given.", "Spins at the valence edge: the band's two branches lie within 1 meV of each other. Near the zone-boundary point k = (0, 0.5, 0) they have no splitting that is linear in k, or one with a coefficient under 0.05 eV Å. The fit gives about 0.031, which is too small to be resolved here.", "Spins at the conduction edge: the band's two branches lie within 1 meV of each other. Near Γ they have no splitting that is linear in k, or one with a coefficient under 0.05 eV Å. The fit gives about 0.027, which is too small to be resolved here.", "The remaining notes are on the crystal's structure and ground state.", "The crystal lies 52 meV per atom above another structure of this formula, one from OQMD in space group I222."]}, "run_times": {"this_property": ["r²SCAN single point, 2 runs (16 atoms): 22 s (24 k-points) and 45 s (100 k-points) on 4 vCPUs (Intel Xeon).", "r²SCAN single point with band energies (16 atoms, 24 k-points, bands at 67 k-points): 15 s on 16 vCPUs (AMD EPYC).", "r²SCAN single point with band energies (16 atoms, 24 k-points, bands at 18 k-points): 30 s on 4 vCPUs (Intel Xeon).", "r²SCAN+SOC single point with band energies (16 atoms, 24 k-points, with a search for the band edges over many further k-points): 98 s on 16 vCPUs (AMD EPYC).", "Together these used 37 vCPU-minutes."]}}